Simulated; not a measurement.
{"formula": "Ba5Ru2O10", "space_group": "P6_3/mmc", "property": "barrier to an ion's migration", "of": {"ion": "Ba", "charge": 2, "mechanism": "vacancy", "path": "the easiest"}, "method": {"name": "a search for hops in the learned potential PET-OMat, which gave no path to be calculated in r²SCAN", "program": "UPET 0.3.1 and ASE 3.30", "known_error": "For doubly charged ions in magnets we have compared only two barriers with measurements, and r²SCAN+U was within the measured range for Co in CoO, and 0.4 eV above it for Ni in NiO, where half of that came from a saddle that ended in a higher electronic state."}, "notes": ["Within one search, any second potential only recalculates the energies, with no atom moved, and its figures aren't given here.", "The remaining notes are on the crystal's structure and ground state.", "A real form can lie above another if it is made at high pressure or temperature. DFT can also misrank two forms, as r²SCAN puts rutile above anatase, and hcp Co above bcc.", "r²SCAN can choose the wrong magnetic order, or give one to a crystal that really has none."], "caution": "Some of these results are doubtful; see the notes after them.", "values": {"barrier_eV": null}, "structure": {"cell": {"a": 5.969, "c": 17.891}, "sites": [["Ba", "2c", "1/3", "2/3", 0.25], ["Ba", "4e", 0, 0, 0.1355], ["Ba", "4f", "1/3", "2/3", 0.0155], ["Ru", "4f", "1/3", "2/3", 0.6733], ["O", "2a", 0, 0, 0], ["O", "6h", 0.813, 0.626, 0.25], ["O", "12k", 0.4878, 0.9756, 0.6165]], "relaxed_in": "r²SCAN", "starting_structure": "a measured one from the Crystallography Open Database"}, "ground_state": {"method": "r²SCAN", "program": "dft", "energy_above_hull_meV_per_atom": 9, "magnetic_order": "antiferromagnetic"}, "notes_on_the_results": {"notes": ["No barrier is given, since the perfect crystal is unstable in the learned potential PET-OMat: relaxed from small random shifts, its atoms end up to 0.8 Å from their sites, and its energy falls by 12 meV per atom, which is too far for the search to follow hops between those sites. That rests on structures that the potential relaxed and DFT didn't.", "The remaining notes are on the crystal's structure and ground state.", "The crystal lies 9 meV per atom above another structure of this formula, one built by analogy with a form of Ba₅Nb₂O₁₀, in space group C222_1.", "Without a U, the gap in r²SCAN of a compound with moments on an open d shell can be several times too narrow.", "The ground state leaves out spin–orbit coupling, which is strong on Ru, and can change or remove the moments, and with them the order and any gap."]}, "run_times": {"this_property": ["The learned potential PET-OMat, relaxations and nudged elastic bands for a vacancy's hops, unfinished (135 atoms): 42 s on 16 vCPUs (AMD EPYC)."]}}